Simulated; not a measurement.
{"formula": "Ba3TiMoO8", "space_group": "R3m", "property": "infrared spectrum", "method": {"name": "r²SCAN, from the harmonic vibrations at Γ and the Born charges", "program": "dft", "known_error": "In our tests of r²SCAN on 200 measured infrared and Raman lines of 41 crystals, half of the frequencies were within 1.6% and nine in ten within 7%, soft ones worst, but no intensity was compared with a measurement."}, "notes": ["By symmetry, the optical modes are 10A1 + 12E, seen in both Raman and infrared spectra; and 2A2, seen in neither.", "Only a few kinds of bond are examined in naming a mode's motion, so it may also stretch others.", "The lines are at their harmonic, transverse frequencies, and a negative one is imaginary. Stability away from Γ wasn't calculated. Intensities are areas, averaged over directions and for a mole of the formula as it's written. A relative one has the largest as 100, and is null where symmetry forbids the line. Brackets give the direction of the field that is absorbed. Only the main shares of the kinetic energy are given.", "The remaining notes are on the crystal's structure and ground state.", "In a wide-gap oxide of Ti, V, Nb, Ta, Mo or W, the gap in r²SCAN is typically 0 to 15% below the measured edge of absorption, by our tests."], "caution": "Some of these results are doubtful; see the notes after them.", "values": {"infrared_active_lines": 22, "strongest_line_cm-1": null, "as_calculated_for_the_unstable_structure": {"strongest_line_cm-1": 680, "its_intensity_km_per_mol": 2273, "total_intensity_km_per_mol": 8907, "highest_polar_longitudinal_frequency_cm-1": 941, "lines": [{"frequency_cm-1": -90, "symmetry": "A2", "relative_intensity": null, "raman_active": false, "kinetic_energy": "O 100%"}, {"frequency_cm-1": 12, "symmetry": "E (⊥ c)", "relative_intensity": 3, "raman_active": true, "kinetic_energy": "Ba 61%, O 37%"}, {"frequency_cm-1": 66, "symmetry": "E (⊥ c)", "relative_intensity": 26, "raman_active": true, "kinetic_energy": "Ba 66%, O 26%"}, {"frequency_cm-1": 99, "symmetry": "A1 (∥ c)", "relative_intensity": 0, "raman_active": true, "kinetic_energy": "Ba 77%"}, {"frequency_cm-1": 103, "symmetry": "E (⊥ c)", "relative_intensity": 0, "raman_active": true, "kinetic_energy": "Mo 38%, O 36%, Ba 20%"}, {"frequency_cm-1": 110, "symmetry": "E (⊥ c)", "relative_intensity": 8, "raman_active": true, "kinetic_energy": "Ba 63%, O 28%"}, {"frequency_cm-1": 119, "symmetry": "A2", "relative_intensity": null, "raman_active": false, "kinetic_energy": "O 100%"}, {"frequency_cm-1": 137, "symmetry": "A1 (∥ c)", "relative_intensity": 0, "raman_active": true, "kinetic_energy": "Ba 93%"}, {"frequency_cm-1": 145, "symmetry": "E (⊥ c)", "relative_intensity": 2, "raman_active": true, "kinetic_energy": "O 94%"}, {"frequency_cm-1": 158, "symmetry": "A1 (∥ c)", "relative_intensity": 9, "raman_active": true, "kinetic_energy": "Ba 53%, Mo 31%, O 15%"}, {"frequency_cm-1": 164, "symmetry": "E (⊥ c)", "relative_intensity": 13, "raman_active": true, "kinetic_energy": "O 71%, Ba 23%"}, {"frequency_cm-1": 182, "symmetry": "A1 (∥ c)", "relative_intensity": 15, "raman_active": true, "kinetic_energy": "Ti 42%, O 38%, Ba 16%"}, {"frequency_cm-1": 291, "symmetry": "E (⊥ c)", "relative_intensity": 2, "raman_active": true, "kinetic_energy": "O 97%"}, {"frequency_cm-1": 312, "symmetry": "E (⊥ c)", "relative_intensity": 3, "raman_active": true, "kinetic_energy": "O 73%, Ti 17%"}, {"frequency_cm-1": 330, "symmetry": "E (⊥ c)", "relative_intensity": 0, "raman_active": true, "kinetic_energy": "O 97%"}, {"frequency_cm-1": 330, "symmetry": "A1 (∥ c)", "relative_intensity": 14, "raman_active": true, "kinetic_energy": "O 82%"}, {"frequency_cm-1": 344, "symmetry": "E (⊥ c)", "relative_intensity": 0, "raman_active": true, "kinetic_energy": "O 79%"}, {"frequency_cm-1": 406, "symmetry": "A1 (∥ c)", "relative_intensity": 2, "raman_active": true, "kinetic_energy": "O 92%"}, {"frequency_cm-1": 680, "symmetry": "E (⊥ c)", "relative_intensity": 100, "raman_active": true, "kinetic_energy": "O 64%, Ti 36%", "motion": "stretches Ti–O"}, {"frequency_cm-1": 703, "symmetry": "A1 (∥ c)", "relative_intensity": 60, "raman_active": true, "kinetic_energy": "O 64%, Ti 36%", "motion": "stretches Ti–O"}, {"frequency_cm-1": 775, "symmetry": "A1 (∥ c)", "relative_intensity": 2, "raman_active": true, "kinetic_energy": "O 100%", "motion": "stretches Ti–O"}, {"frequency_cm-1": 822, "symmetry": "E (⊥ c)", "relative_intensity": 85, "raman_active": true, "kinetic_energy": "O 79%, Mo 21%", "motion": "stretches Mo–O"}, {"frequency_cm-1": 863, "symmetry": "A1 (∥ c)", "relative_intensity": 41, "raman_active": true, "kinetic_energy": "O 82%, Mo 18%", "motion": "stretches Mo–O"}, {"frequency_cm-1": 930, "symmetry": "A1 (∥ c)", "relative_intensity": 4, "raman_active": true, "kinetic_energy": "O 99%", "motion": "stretches Mo–O"}]}}, "structure": {"cell": {"a": 5.944, "c": 21.41}, "sites": [["Ba", "3a", 0, 0, 0], ["Ba", "3a", 0, 0, 0.1879], ["Ba", "3a", 0, 0, 0.4036], ["Ti", "3a", 0, 0, 0.7929], ["Mo", "3a", 0, 0, 0.6058], ["O", "3a", 0, 0, 0.5238], ["O", "3a", 0, 0, 0.8774], ["O", "9b", 0.1649, 0.8351, 0.7623], ["O", "9b", 0.1705, 0.8295, 0.2991]], "relaxed_in": "r²SCAN", "starting_structure": "a calculated one from the Alexandria database"}, "ground_state": {"method": "r²SCAN", "program": "dft", "energy_above_hull_meV_per_atom": 21, "magnetic_order": "none"}, "notes_on_the_results": {"notes": ["The second strongest line, at 822 cm⁻¹, is 85% as strong as the strongest, so a small error could make them change places. No line or strength counts as a value, since the structure is unstable.", "The Born charges, as means over directions and each element's atoms, are 2.90 for Ba, 3.28 for Ti, 3.95 for Mo and −1.99 for O. A line's dipole needn't follow from the mean Born charges, since their principal values run from 2.54 to 3.85 for Ba and from −3.65 to −0.88 for O.", "An imaginary frequency means that in r²SCAN the crystal would distort along that vibration. Moving the atoms along the vibration at 90i cm⁻¹ would lower the space group to R3.", "The polar mode at 12 cm⁻¹ is so soft that a small error in the forces would move it far."]}, "run_times": {"this_property": ["r²SCAN DFPT Γ-point phonons, permittivity and Born charges with their ground state (13 atoms, 50 k-points, further k-points of its own for the field's response): 22 s on 16 vCPUs (AMD EPYC)."]}}